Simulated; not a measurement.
{"formula": "CaRuGa2", "space_group": "Pnma", "property": "optical response and colour of a metal", "method": {"name": "r²SCAN", "program": "dft", "known_error": "In our tests on 21 metals, its reflectance near 633 nm missed the measured one by 4 percentage points in the median, but by 19 to 28 in copper, TiN and AuAl₂, and in an earlier test by 38 in VN."}, "notes": ["The spectrum is that of independent particles, without local fields or spin–orbit coupling. The free electrons' damping isn't calculated, but taken as 0.1 eV. The transitions between bands are smeared by 0.1 eV, and their lifetimes, which would smooth peaks and dips, are left out.", "A reflectance is a flat surface's at normal incidence, and the colour is that of its mirror reflection in daylight. They and ε are means over polarisations. The film is free-standing and has that mean ε, and the sunlight is AM1.5G. The sphere is far smaller than the wavelength, and a value for a range is a mean over photon energy. The dip is the lowest clear local minimum from 390 to 750 nm, and its place is only rough.", "The lowest plasmon is taken as the first energy at which ε₁ rises through zero with an ε₂ under 2, or under 5 if that zero is sharp. The strongest peak of energy loss can lie far higher. Over 8 eV ε₁ often grazes zero, so the plasmon can be many eV wide, and another zero could have counted. Its energy hasn't been tested against measurement."], "values": {"unscreened_plasma_energy_of_free_electrons_eV": 2.3, "least_unscreened_plasma_energy_over_polarisations_eV": 1.8, "polarisation_of_plasmon_and_onset": "along a", "lowest_plasmon_eV": 14.62, "interband_onset_eV": null, "reflectance_percent": {"450 nm": 44, "550 nm": 44, "633 nm": 45, "650 nm": 45}, "permittivity_at_633_nm": {"ε1": 4.9, "ε2": 15}, "dip_in_reflectance": {"wavelength_nm": 470, "reflectance_percent": 43}, "interband_ε2": {"0.5 eV": 53, "0.75 eV": 33, "1 eV": 28, "1.25 eV": 22, "1.5 eV": 14, "2 eV": 15, "3 eV": 15, "5 eV": 7.2}, "colour_CIELAB": {"L*": 72, "a*": 1, "b*": 0, "C*": 1}, "sunlight_absorbed_by_an_opaque_piece_percent": 51, "daylight_through_a_10_nm_film_percent": 31, "width_of_hyperbolic_range_eV": 0.0, "absorption_of_a_small_sphere_in_water_um2_per_um3": {"400 to 700 nm": 14, "700 to 1350 nm": 6.7}, "mean_interband_ε2_from_800_to_2500_nm": 28}, "structure": {"cell": {"a": 7.362, "b": 6.802, "c": 6.007}, "sites": [["Ca", "4c", 0.0352, 0.25, 0.108], ["Ru", "4c", 0.3589, 0.25, 0.8421], ["Ga", "8d", 0.1549, 0.0524, 0.5884]], "relaxed_in": "r²SCAN", "starting_structure": "a guess, made by putting other elements into another crystal's structure, and relaxing or resizing it with learned potentials"}, "ground_state": {"method": "r²SCAN", "program": "dft", "energy_above_hull_meV_per_atom": 0, "magnetic_order": "none"}, "notes_on_the_results": {"notes": ["The free electrons' plasma energy is 2.30 eV (2.6 along a, 2.5 along b and 1.8 along c). The plasmon is given for light polarised along a, where the crystal conducts best. That polarisation's ε₁ first rises through zero at 0.70 eV, but with an ε₂ of 37 that is too damped to count as a plasmon. The lowest zero that is sharp, or has little loss, is the plasmon at 14.62 eV.", "For light polarised along a, the ε₂ of the transitions between bands is already over 1 at 0.3 eV, the lowest energy that is looked at, so no onset is given. A clear window, in which it stays under 1 just above the plasmon, is looked for only where the plasmon lies under 5 eV.", "At 633 nm, depending on the polarisation, it reflects 51% along a, 41% along b and 42% along c, a contrast of 10 points.", "The absorption of a small sphere of it in water has no strong, clear peak between 0.5 and 5 eV, but rises to 65 μm² per μm³ by 5 eV. The sphere's plasmon needs ε₁ near −3.5 and a small ε₂.", "From 3.08 eV to 4.72 eV, ε₁ is negative for one polarisation and positive for another, and that is the widest of several such stretches. But to count as hyperbolic it has to be larger in size than ε₂ in both, and no such range is 0.05 eV wide. Within that stretch it comes nearest at 3.52 eV, where ε is 2.2 + 11i along a, −3.5 + 12i along b and 2.7 + 11i along c."]}, "run_times": {"this_property": ["r²SCAN single point with independent-particle optics (16 atoms, 200 k-points, 100-point k-mesh for the optics, 234 bands, k·p interpolation between the k-points): 2.8 min on 4 vCPUs (AMD EPYC)."]}}